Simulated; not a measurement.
{"formula": "Ba2InSn6", "space_group": "P-3m1", "property": "optical response and colour of a metal", "method": {"name": "r²SCAN", "program": "dft", "known_error": "In our tests on 21 metals, its reflectance near 633 nm missed the measured one by 4 percentage points in the median, but by 19 to 28 in copper, TiN and AuAl₂, and in an earlier test by 38 in VN."}, "notes": ["The spectrum is that of independent particles, without local fields or spin–orbit coupling. The free electrons' damping isn't calculated, but taken as 0.1 eV. The transitions between bands are smeared by 0.1 eV, and their lifetimes, which would smooth peaks and dips, are left out.", "A reflectance is a flat surface's at normal incidence, and the colour is that of its mirror reflection in daylight. They and ε are means over polarisations. The film is free-standing and has that mean ε, and the sunlight is AM1.5G. The sphere is far smaller than the wavelength, and a value for a range is a mean over photon energy. The dip is the lowest clear local minimum from 390 to 750 nm, and its place is only rough.", "The lowest plasmon is taken as the first energy at which ε₁ rises through zero with an ε₂ under 2, or under 5 if that zero is sharp. The strongest peak of energy loss can lie far higher. Over 8 eV ε₁ often grazes zero, so the plasmon can be many eV wide, and another zero could have counted. Its energy hasn't been tested against measurement.", "The remaining notes are on the crystal's structure and ground state.", "r²SCAN puts grey tin, the reference for Sn, about 0.1 eV per atom too far below white tin, the metal (against the real difference in Mehl et al., arXiv:2010.07168). So a metal's formation energy can be about 0.1 eV too high for each Sn atom, as our fit to measured intermetallics also finds, with a wide scatter. That changes its energy above the hull only where elemental Sn is a competing phase."], "values": {"unscreened_plasma_energy_of_free_electrons_eV": 4.48, "least_unscreened_plasma_energy_over_polarisations_eV": 2.65, "polarisation_of_plasmon_and_onset": "across c", "lowest_plasmon_eV": 11.33, "interband_onset_eV": null, "reflectance_percent": {"450 nm": 59, "550 nm": 60, "633 nm": 59, "650 nm": 60}, "permittivity_at_633_nm": {"ε1": -3.5, "ε2": 20}, "dip_in_reflectance": {"wavelength_nm": 480, "reflectance_percent": 58}, "interband_ε2": {"0.5 eV": 92, "0.75 eV": 50, "1 eV": 30, "1.25 eV": 26, "1.5 eV": 25, "2 eV": 20, "3 eV": 17, "5 eV": 4.2}, "plasmonic_quality_−ε1/ε2_at_633_nm": 0.17, "colour_CIELAB": {"L*": 82, "a*": 0, "b*": 1, "C*": 1}, "sunlight_absorbed_by_an_opaque_piece_percent": 36, "daylight_through_a_10_nm_film_percent": 22, "width_of_hyperbolic_range_eV": 0.0, "absorption_of_a_small_sphere_in_water_um2_per_um3": {"400 to 700 nm": 13, "700 to 1350 nm": 4.3}, "mean_interband_ε2_from_800_to_2500_nm": 40}, "structure": {"cell": {"a": 7.116, "c": 6.388}, "sites": [["Ba", "2d", "1/3", "2/3", 0.1516], ["In", "1a", 0, 0, 0], ["Sn", "6i", 0.1845, 0.8155, 0.6582]], "relaxed_in": "r²SCAN", "starting_structure": "a calculated one from the Alexandria database"}, "ground_state": {"method": "r²SCAN", "program": "dft", "energy_above_hull_meV_per_atom": 46, "magnetic_order": "none"}, "notes_on_the_results": {"notes": ["The free electrons' plasma energy is 4.48 eV (5.2 across c and 2.6 along c). The plasmon is given for light polarised across c, where the crystal conducts best. With the transitions between bands, the lowest plasmon lies at 11.33 eV, where that polarisation's ε₁ rises through zero and ε₂, with the free electrons' part, is 0.39.", "For light polarised across c, the ε₂ of the transitions between bands is already over 1 at 0.3 eV, the lowest energy that is looked at, so no onset is given. A clear window, in which it stays under 1 just above the plasmon, is looked for only where the plasmon lies under 5 eV.", "At 633 nm, by axis, ε is −10 + 20i across c and 9.6 + 20i along c. Depending on the polarisation, it reflects 65% across c and 49% along c, a contrast of 16 points.", "The absorption of a small sphere of it in water has no strong, clear peak between 0.5 and 5 eV, but rises to 109 μm² per μm³ by 5 eV. The sphere's plasmon needs ε₁ near −3.5 and a small ε₂.", "From 0.93 eV to 2.73 eV, ε₁ is negative for one polarisation and positive for another. But to count as hyperbolic it has to be larger in size than ε₂ in both, and no such range is 0.05 eV wide. Within that stretch it comes nearest at 1.20 eV, where ε is −23 + 33i across c and 12 + 18i along c."]}, "run_times": {"this_property": ["r²SCAN single point with independent-particle optics (9 atoms, 252 k-points, 146 bands, k·p interpolation between the k-points): 93 s on 4 vCPUs (AMD EPYC)."]}}